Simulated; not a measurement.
{"material": "Be on CdS(0001)", "family": "semiconductors under one contact", "design": {"semiconductor": "CdS", "face": "(0001)", "contact": "Be"}, "name": "Be on CdS(0001)", "semiconductor": "CdS", "semiconductor_face": "(0001)", "contact": "Be", "contact_structure": "hcp", "contact_space_group": "P6_3/mmc", "spin": "none, so any magnetic order is left out", "terminating_element": null, "segregated_element": null, "method": "Periodic cells of alternating semiconductor and contact, each with two interfaces and its own orientation of the contact, which takes the strain. The learned potential PET-MAD chose each cell's endings and arrangement. Our DFT code then relaxed all but the semiconductor's middle in r²SCAN (PAW, 480 eV). A barrier joins r²SCAN's Fermi level to the bulk's HSE06 band edges through the electrostatic potential in that middle, with spin–orbit coupling in the valence edge. It is the named face's, and the interface energy is the mean of that face's and the opposite one's. The interface energy is against the bulk semiconductor and the strained contact, whose strain energy is the learned potential's, at the chemical potentials given, which are in the middle of any range that is left free, and against the pure element for any added atoms. That with no reservoir has each cell at the potentials that favour it least, of those that the two crystals allow. A relaxation has settled once its forces are under 0.12 eV/Å and the next step promises under 0.03 eV, or once they are under 0.35 eV/Å and two steps have gained under 0.03 eV.", "check_against_measurements": {"summary": "The calculated electron barriers were compared with 84 published values, for cleanly laid metals and a few silicides on 16 semiconductors, and their difference between two semiconductors under one contact was 0.42 eV off (root mean square), or 0.38 eV without two partly finished cases. Diamond, SiC, GaN and ZnO were then set aside, as their barriers had been 0.6 to 1.2 eV off in separate checks of changing the contact, and on the other eleven it was 0.30 eV off, against 0.58 eV for predicting none, with barriers that were 0.16 eV too low on average, and nearly 0.4 eV on ZnS, ZnTe and CdTe. The difference between two contacts on one III–V crystal was worse than predicting none, and so was that between two nitrides or other such compounds on Si or Ge. On Ge, counting a later comparison, six of the seven contacts that were calculated under 0.35 eV measure 0.49 to 0.60. The ordered alloys, InAs, GaSb, AlSb, AlP, BP, BAs, BeTe, CdSe, the polar faces of CdS, compound contacts on any of these but Si and Ge, hole barriers, interface energies and the effect of changing the face are unchecked.", "properties": {"electron barrier": {"bar": "missed, with an error in a change of 0.42 eV, against a bar of 0.40 and 1.50 for predicting no change, once two partly finished cases are counted", "least_change_taken_as_resolved": "0.45 eV"}}, "failed": {"a barrier's change between two contacts on one III–V crystal": "an error in a change of 0.22 eV, against a bar of 0.40 and 0.17 for predicting no change", "a barrier's change between two nitrides or other such compounds on Si or Ge": "an error in a change of 0.36 eV, against a bar of 0.40 and 0.26 for predicting no change"}}, "notes": ["on this polar face the barrier is rough, as the potential's slope in the semiconductor's middle is followed in a straight line to the face", "every interface is clean and at 0 K; the search lets the outer 3 to 4 Å of each crystal mix, which for a reactive metal can take up most or all of the contact, as that may be only 11 Å thick", "the search is short and can miss the lowest arrangement, and the barriers have no image lowering or band bending", "the k-mesh is shifted to leave out the zone's centre, so states at a band's very edge aren't sampled; a negative barrier means that the Fermi level lies in the band, and its size is rough", "VASP supplied the band edges' small steps from the k-mesh to the true extrema, and the spin–orbit shift", "the search could add or remove outer atoms, so the element that meets the contact needn't be the one that usually ends this face"], "caution": "Some of these results are doubtful; see the notes after them.", "electron_barrier_eV": -0.22, "hole_barrier_eV": 2.39, "hse06_band_gap_eV": 2.16, "interface_energy_J_per_m2": 0.91, "interface_energy_with_no_reservoir_J_per_m2": 1.54, "values_are": "means over the cells", "cells_without_a_result": 0, "barrier_standard_error_eV": 0.13, "barrier_standard_error_is": "from these cells' scatter", "chemical_potentials_against_the_elements_eV": {"Cd": -0.81, "S": -0.81, "Be": 0.0}, "cells": [{"contact_face": "(0001)", "contact_strains_percent": [2.2, 2.2], "area_angstrom2": 60.2, "formula": "Be104Cd27S33", "electron_barrier_eV": -0.24, "hole_barrier_eV": 2.4, "interface_energy_J_per_m2": 1.03, "rough_electron_barrier_at_the_opposite_face_eV": -0.23, "k_mesh": [4, 4, 1], "largest_force_eV_per_angstrom": 0.253, "relaxation_settled": true, "thickest_mixed_layer_angstrom": 1.0, "contact_atoms": 104, "contact_atoms_over_3.6_angstrom_from_the_semiconductors": 70, "structure_from_the_learned_potential": {"lattice_angstrom": [[8.341, 0.0, 0.0], [-4.17, 7.223, 0.0], [-4.665, 1.927, 38.976]], "species": ["Be", "Be", "Be", "Be", "Be", "Be", "Be", "Be", "Be", "Be", "Be", "Be", "Be", "Be", "Be", "Be", "Be", "Be", "Be", "Be", "Be", "Be", "Be", "Be", "Be", "S", "S", "S", "S", "Cd", "Cd", "Cd", "Be", "S", "S", "S", "S", "Cd", "Cd", "Cd", "Cd", "S", "S", "S", "S", "Cd", "Cd", "Cd", "Cd", "S", "S", "S", "S", "Cd", "Cd", "Cd", "Cd", "S", "S", "S", "S", "Cd", "Cd", "Cd", "Cd", "S", "S", "S", "S", "Cd", "Cd", "Cd", "Cd", "S", "S", "S", "S", "Cd", "Cd", "Cd", "Cd", "Be", "S", "S", "S", "S", "S", "Be", "Be", "Be", "Be", "Be", "Be", "Be", "Be", "Be", "Be", "Be", "Be", "Be", "Be", "Be", "Be", "Be", "Be", "Be", "Be", "Be", "Be", "Be", "Be", "Be", "Be", "Be", "Be", "Be", "Be", "Be", "Be", "Be", "Be", "Be", "Be", "Be", "Be", "Be", "Be", "Be", "Be", "Be", "Be", "Be", "Be", "Be", "Be", "Be", "Be", "Be", "Be", "Be", "Be", "Be", "Be", "Be", "Be", "Be", "Be", "Be", "Be", "Be", "Be", "Be", "Be", "Be", "Be", "Be", "Be", "Be", "Be", "Be", "Be", "Be", "Be", "Be"], "cartesian_positions_angstrom": [[3.335, 3.245, -15.399], [1.782, 4.892, -15.401], [1.132, 2.724, -15.396], [-2.088, 6.027, -15.396], [-1.085, 2.128, -15.394], [2.376, 7.108, -15.394], [4.957, 1.622, -15.394], [0.152, 6.581, -15.361], [0.482, 0.467, -15.359], [5.614, 3.81, -15.361], [3.962, 5.436, -15.314], [-0.432, 4.339, -15.315], [2.717, 1.084, -15.311], [5.289, 0.36, -13.7], [6.0, 2.471, -13.701], [7.473, 0.802, -13.699], [1.432, 1.405, -13.615], [4.326, 4.161, -13.615], [0.493, 5.288, -13.617], [-1.078, 7.007, -13.571], [-3.44, 6.408, -13.572], [-1.742, 4.663, -13.571], [-0.258, 3.021, -13.51], [2.737, 5.945, -13.508], [3.768, 1.889, -13.507], [-2.086, 6.025, -11.985], [0.814, 2.242, -11.825], [1.526, 5.405, -11.827], [3.914, 3.207, -11.825], [3.772, 7.077, -11.349], [-1.752, 3.347, -11.351], [4.23, 0.42, -11.348], [2.085, 3.616, -10.963], [4.126, 0.116, -8.885], [-1.973, 3.591, -8.887], [4.088, 7.138, -8.885], [2.082, 3.618, -8.885], [-2.092, 6.021, -8.054], [0.06, 2.318, -8.016], [1.965, 6.017, -8.015], [4.216, 2.514, -8.015], [2.085, 6.019, -5.5], [4.17, 2.408, -5.5], [-2.085, 6.019, -5.5], [0.0, 2.408, -5.5], [0.0, 0.0, -4.666], [-2.085, 3.612, -4.666], [4.17, 0.0, -4.666], [2.085, 3.612, -4.666], [0.0, 0.0, -2.112], [-2.085, 3.612, -2.112], [4.17, 0.0, -2.112], [2.085, 3.612, -2.112], [2.085, 6.019, -1.277], [4.17, 2.408, -1.277], [-2.085, 6.019, -1.277], [0.0, 2.408, -1.277], [2.085, 6.019, 1.277], [4.17, 2.408, 1.277], [-2.085, 6.019, 1.277], [0.0, 2.408, 1.277], [0.0, 0.0, 2.112], [-2.085, 3.612, 2.112], [4.17, 0.0, 2.112], [2.085, 3.612, 2.112], [0.0, 0.0, 4.666], [-2.085, 3.612, 4.666], [4.17, 0.0, 4.666], [2.085, 3.612, 4.666], [2.085, 6.019, 5.5], [4.17, 2.408, 5.5], [-2.085, 6.019, 5.5], [0.0, 2.408, 5.5], [-0.097, 2.368, 8.046], [2.16, 5.939, 8.047], [-2.06, 6.112, 8.048], [4.178, 2.4, 8.249], [0.094, 7.07, 8.84], [1.92, 3.589, 8.828], [-1.998, 3.759, 8.847], [4.17, 7.212, 8.874], [4.165, 2.401, 10.576], [2.35, 2.88, 11.255], [5.485, 3.735, 11.258], [4.66, 0.592, 11.258], [-0.008, 4.807, 11.392], [4.163, 7.218, 11.406], [1.846, 1.825, 12.922], [4.817, 4.696, 12.924], [5.823, 0.688, 12.926], [3.491, 0.193, 12.927], [6.415, 2.928, 12.927], [2.58, 4.091, 12.926], [-2.836, 6.858, 12.92], [-0.366, 1.338, 12.92], [3.18, 6.234, 12.921], [0.98, 5.695, 12.94], [-1.266, 5.225, 12.942], [0.263, 3.512, 12.941], [2.269, 0.605, 14.661], [3.552, 4.937, 14.662], [6.663, 1.659, 14.663], [-2.564, 5.554, 14.669], [0.621, 2.222, 14.669], [1.915, 6.646, 14.67], [-0.301, 6.122, 14.711], [-0.999, 3.897, 14.712], [1.274, 4.405, 14.712], [4.162, 7.216, 14.716], [5.104, 3.319, 14.73], [2.894, 2.757, 14.728], [4.486, 1.125, 14.732], [1.903, 1.853, 16.474], [4.16, 2.401, 16.471], [2.555, 4.066, 16.484], [0.956, 5.728, 16.481], [3.52, 0.178, 16.487], [6.405, 2.957, 16.487], [4.814, 4.628, 16.476], [3.211, 6.282, 16.477], [5.763, 0.72, 16.476], [0.303, 3.51, 16.48], [-1.291, 5.185, 16.48], [-2.899, 6.861, 16.474], [-0.344, 1.28, 16.475], [2.236, 0.546, 18.252], [4.482, 1.103, 18.265], [2.876, 2.767, 18.262], [1.271, 4.433, 18.263], [-0.329, 6.104, 18.267], [6.725, 1.659, 18.256], [5.121, 3.326, 18.266], [3.519, 4.991, 18.252], [1.917, 6.657, 18.255], [0.628, 2.211, 18.251], [-0.976, 3.883, 18.264], [-2.577, 5.551, 18.25], [4.159, 7.214, 18.27], [1.91, 1.842, 20.031], [4.16, 2.398, 20.044], [2.556, 4.064, 20.034], [0.95, 5.735, 20.041], [3.516, 0.178, 20.05], [6.402, 2.954, 20.051], [4.8, 4.62, 20.037], [3.195, 6.288, 20.047], [5.762, 0.731, 20.032], [0.308, 3.512, 20.032], [-1.296, 5.179, 20.038], [-2.901, 6.844, 20.036], [-0.336, 1.286, 20.038], [2.231, 0.544, 21.819], [4.48, 1.09, 21.824], [2.874, 2.765, 21.808], [1.271, 4.435, 21.808], [-0.324, 6.098, 21.829], [6.713, 1.659, 21.824], [5.112, 3.317, 21.831], [3.519, 4.99, 21.82], [1.92, 6.664, 21.823], [0.627, 2.213, 21.806], [-0.977, 3.881, 21.821], [-2.579, 5.546, 21.831], [4.156, 7.224, 21.828]]}, "structure_relaxed_in_r2scan": {"lattice_angstrom": [[8.341, 0.0, 0.0], [-4.17, 7.223, 0.0], [-4.672, 1.929, 38.958]], "species": ["Be", "Be", "Be", "Be", "Be", "Be", "Be", "Be", "Be", "Be", "Be", "Be", "Be", "Be", "Be", "Be", "Be", "Be", "Be", "Be", "Be", "Be", "Be", "Be", "Be", "S", "S", "S", "S", "Cd", "Cd", "Cd", "Be", "S", "S", "S", "S", "Cd", "Cd", "Cd", "Cd", "S", "S", "S", "S", "Cd", "Cd", "Cd", "Cd", "S", "S", "S", "S", "Cd", "Cd", "Cd", "Cd", "S", "S", "S", "S", "Cd", "Cd", "Cd", "Cd", "S", "S", "S", "S", "Cd", "Cd", "Cd", "Cd", "S", "S", "S", "S", "Cd", "Cd", "Cd", "Cd", "Be", "S", "S", "S", "S", "S", "Be", "Be", "Be", "Be", "Be", "Be", "Be", "Be", "Be", "Be", "Be", "Be", "Be", "Be", "Be", "Be", "Be", "Be", "Be", "Be", "Be", "Be", "Be", "Be", "Be", "Be", "Be", "Be", "Be", "Be", "Be", "Be", "Be", "Be", "Be", "Be", "Be", "Be", "Be", "Be", "Be", "Be", "Be", "Be", "Be", "Be", "Be", "Be", "Be", "Be", "Be", "Be", "Be", "Be", "Be", "Be", "Be", "Be", "Be", "Be", "Be", "Be", "Be", "Be", "Be", "Be", "Be", "Be", "Be", "Be", "Be", "Be", "Be", "Be", "Be", "Be", "Be"], "cartesian_positions_angstrom": [[3.342, 3.251, -15.371], [1.782, 4.905, -15.379], [1.137, 2.723, -15.372], [-2.078, 6.011, -15.402], [-1.086, 2.119, -15.378], [2.386, 7.106, -15.385], [4.955, 1.628, -15.383], [0.156, 6.593, -15.353], [0.499, 0.476, -15.351], [5.64, 3.827, -15.361], [3.948, 5.428, -15.297], [-0.423, 4.36, -15.313], [2.718, 1.11, -15.3], [5.303, 0.385, -13.698], [6.0, 2.47, -13.698], [7.487, 0.792, -13.701], [1.423, 1.394, -13.604], [4.348, 4.152, -13.598], [0.495, 5.294, -13.594], [-1.089, 7.005, -13.575], [-3.428, 6.411, -13.573], [-1.732, 4.656, -13.568], [-0.238, 3.014, -13.513], [2.722, 5.932, -13.512], [3.768, 1.909, -13.516], [-2.074, 6.024, -11.982], [0.825, 2.218, -11.794], [1.499, 5.381, -11.796], [3.885, 3.233, -11.797], [3.714, 7.088, -11.383], [-1.766, 3.279, -11.382], [4.321, 0.475, -11.382], [2.065, 3.611, -10.959], [4.127, 0.12, -8.886], [-1.974, 3.588, -8.883], [4.08, 7.132, -8.886], [2.074, 3.612, -8.867], [-2.091, 6.023, -8.09], [0.049, 2.311, -8.034], [1.959, 6.017, -8.034], [4.215, 2.514, -8.034], [2.085, 6.019, -5.5], [4.17, 2.408, -5.5], [-2.085, 6.019, -5.5], [0.0, 2.408, -5.5], [0.0, 0.0, -4.666], [-2.085, 3.612, -4.666], [4.17, 0.0, -4.666], [2.085, 3.612, -4.666], [0.0, 0.0, -2.112], [-2.085, 3.612, -2.112], [4.17, 0.0, -2.112], [2.085, 3.612, -2.112], [2.085, 6.019, -1.277], [4.17, 2.408, -1.277], [-2.085, 6.019, -1.277], [0.0, 2.408, -1.277], [2.085, 6.019, 1.277], [4.17, 2.408, 1.277], [-2.085, 6.019, 1.277], [0.0, 2.408, 1.277], [0.0, 0.0, 2.112], [-2.085, 3.612, 2.112], [4.17, 0.0, 2.112], [2.085, 3.612, 2.112], [0.0, 0.0, 4.666], [-2.085, 3.612, 4.666], [4.17, 0.0, 4.666], [2.085, 3.612, 4.666], [2.085, 6.019, 5.5], [4.17, 2.408, 5.5], [-2.085, 6.019, 5.5], [0.0, 2.408, 5.5], [-0.066, 2.383, 8.055], [2.144, 5.955, 8.056], [-2.058, 6.087, 8.056], [4.185, 2.399, 8.049], [0.078, 7.166, 8.834], [2.024, 3.562, 8.827], [-2.063, 3.692, 8.84], [4.177, 7.216, 8.88], [4.175, 2.397, 11.507], [2.334, 2.88, 11.295], [5.506, 3.755, 11.299], [4.667, 0.559, 11.302], [0.004, 4.804, 11.392], [4.167, 7.236, 11.445], [1.828, 1.849, 12.976], [4.828, 4.687, 12.982], [5.803, 0.67, 12.989], [3.502, 0.19, 12.982], [6.406, 2.938, 12.983], [2.578, 4.098, 12.965], [-2.836, 6.858, 12.953], [-0.378, 1.352, 12.955], [3.186, 6.235, 12.95], [0.972, 5.673, 12.955], [-1.25, 5.231, 12.948], [0.24, 3.511, 12.953], [2.289, 0.627, 14.671], [3.552, 4.922, 14.672], [6.651, 1.648, 14.675], [-2.561, 5.542, 14.667], [0.612, 2.214, 14.681], [1.91, 6.621, 14.675], [-0.304, 6.117, 14.71], [-0.995, 3.913, 14.708], [1.271, 4.388, 14.707], [4.136, 7.218, 14.734], [5.104, 3.317, 14.737], [2.898, 2.759, 14.732], [4.487, 1.115, 14.731], [1.904, 1.864, 16.474], [4.16, 2.404, 16.457], [2.554, 4.076, 16.482], [0.949, 5.73, 16.48], [3.526, 0.181, 16.484], [6.419, 2.969, 16.486], [4.813, 4.634, 16.479], [3.205, 6.284, 16.472], [5.768, 0.719, 16.478], [0.311, 3.523, 16.476], [-1.288, 5.172, 16.471], [-2.893, 6.871, 16.468], [-0.34, 1.289, 16.468], [2.238, 0.554, 18.251], [4.48, 1.1, 18.263], [2.879, 2.766, 18.263], [1.268, 4.43, 18.253], [-0.334, 6.101, 18.263], [6.721, 1.65, 18.249], [5.121, 3.315, 18.269], [3.519, 4.988, 18.246], [1.905, 6.655, 18.247], [0.63, 2.208, 18.244], [-0.981, 3.879, 18.26], [-2.577, 5.546, 18.244], [4.151, 7.213, 18.269], [1.912, 1.848, 20.026], [4.156, 2.406, 20.032], [2.552, 4.072, 20.03], [0.947, 5.738, 20.031], [3.517, 0.179, 20.046], [6.401, 2.961, 20.05], [4.8, 4.639, 20.024], [3.198, 6.298, 20.039], [5.765, 0.736, 20.02], [0.307, 3.52, 20.029], [-1.302, 5.182, 20.026], [-2.901, 6.85, 20.025], [-0.328, 1.293, 20.033], [2.223, 0.542, 21.811], [4.467, 1.094, 21.814], [2.871, 2.771, 21.802], [1.261, 4.428, 21.798], [-0.324, 6.094, 21.828], [6.718, 1.669, 21.814], [5.106, 3.319, 21.821], [3.503, 4.98, 21.81], [1.915, 6.656, 21.812], [0.632, 2.221, 21.79], [-0.976, 3.875, 21.819], [-2.582, 5.547, 21.83], [4.149, 7.219, 21.822]]}}, {"contact_face": "(0001)", "contact_strains_percent": [-2.5, -2.5], "area_angstrom2": 105.4, "formula": "Be188Cd48S57", "electron_barrier_eV": 0.02, "hole_barrier_eV": 2.15, "interface_energy_J_per_m2": 0.9, "rough_electron_barrier_at_the_opposite_face_eV": 0.02, "k_mesh": [4, 4, 1], "largest_force_eV_per_angstrom": 0.109, "relaxation_settled": true, "thickest_mixed_layer_angstrom": 1.0, "contact_atoms": 188, "contact_atoms_over_3.6_angstrom_from_the_semiconductors": 124, "structure_from_the_learned_potential": {"lattice_angstrom": [[-2.085, 10.835, 0.0], [-8.341, -7.223, 0.0], [-0.488, -5.566, 38.924]], "species": ["Be", "Be", "Be", "Be", "Be", "Be", "Be", "Be", "Be", "Be", "Be", "Be", "Be", "Be", "Be", "Be", "Be", "Be", "Be", "Be", "Be", "Be", "Be", "Be", "Be", "Be", "Be", "Be", "Be", "Be", "Be", "Be", "Be", "Be", "Be", "Be", "Be", "Be", "Be", "Be", "Be", "Be", "Be", "Be", "Be", "Be", "Be", "Be", "Be", "S", "S", "S", "S", "S", "S", "Cd", "Cd", "Cd", "Cd", "Cd", "Cd", "Be", "S", "S", "S", "S", "S", "S", "S", "Cd", "Cd", "Cd", "Cd", "Cd", "Cd", "Cd", "S", "S", "S", "S", "S", "S", "S", "Cd", "Cd", "Cd", "Cd", "Cd", "Cd", "Cd", "S", "S", "S", "S", "S", "S", "S", "Cd", "Cd", "Cd", "Cd", "Cd", "Cd", "Cd", "S", "S", "S", "S", "S", "S", "S", "Cd", "Cd", "Cd", "Cd", "Cd", "Cd", "Cd", "S", "S", "S", "S", "S", "S", "S", "Cd", "Cd", "Cd", "Cd", "Cd", "Cd", "Cd", "S", "S", "S", "S", "S", "S", "S", "Cd", "Cd", "Cd", "Cd", "Cd", "Cd", "Cd", "S", "S", "S", "S", "S", "S", "S", "S", "S", "Be", "Be", "Be", "Be", "Be", "Be", "Be", "Be", "Be", "Be", "Be", "Be", "Be", "Be", "Be", "Be", "Be", "Be", "Be", "Be", "Be", "Be", "Be", "Be", "Be", "Be", "Be", "Be", "Be", "Be", "Be", "Be", "Be", "Be", "Be", "Be", "Be", "Be", "Be", "Be", "Be", "Be", "Be", "Be", "Be", "Be", "Be", "Be", "Be", "Be", "Be", "Be", "Be", "Be", "Be", "Be", "Be", "Be", "Be", "Be", "Be", "Be", "Be", "Be", "Be", "Be", "Be", "Be", "Be", "Be", "Be", "Be", "Be", "Be", "Be", "Be", "Be", "Be", "Be", "Be", "Be", "Be", "Be", "Be", "Be", "Be", "Be", "Be", "Be", "Be", "Be", "Be", "Be", "Be", "Be", "Be", "Be", "Be", "Be", "Be", "Be", "Be", "Be", "Be", "Be", "Be", "Be", "Be", "Be", "Be", "Be", "Be", "Be", "Be", "Be", "Be", "Be", "Be", "Be", "Be", "Be", "Be", "Be", "Be", "Be", "Be", "Be", "Be", "Be", "Be", "Be", "Be", "Be", "Be", "Be", "Be", "Be", "Be"], "cartesian_positions_angstrom": [[-4.321, 0.98, -15.563], [-2.668, 2.411, -15.563], [-8.088, 0.255, -15.538], [-1.403, 6.042, -15.522], [-7.246, -4.085, -15.492], [-7.271, 6.043, -15.482], [-8.489, 2.433, -15.5], [-2.26, 0.272, -15.502], [-6.006, -0.467, -15.502], [-1.823, 8.195, -15.494], [-6.406, 1.695, -15.498], [-2.247, 10.362, -15.492], [-0.986, 3.862, -15.495], [-3.909, 8.926, -15.488], [-6.835, 3.886, -15.478], [-5.597, -2.646, -15.464], [-4.743, 3.133, -15.466], [-3.494, 6.743, -15.456], [-3.929, -1.185, -15.454], [-3.092, 4.567, -15.454], [-0.579, 1.707, -15.451], [-8.903, 4.627, -15.443], [-5.628, 7.474, -15.436], [-5.191, 5.305, -15.416], [-7.661, -1.933, -15.422], [-4.782, -0.179, -13.817], [-1.44, 2.681, -13.817], [-1.814, 4.832, -13.759], [-8.905, 1.262, -13.756], [-4.326, 7.747, -13.746], [-9.322, 3.354, -13.738], [-6.86, 0.525, -13.742], [-7.229, 2.631, -13.732], [-2.626, 9.133, -13.714], [-5.178, 1.864, -13.708], [-8.089, -3.106, -13.704], [-0.98, 0.464, -13.661], [-3.939, 5.539, -13.65], [-6.453, -1.588, -13.659], [-2.646, -0.952, -13.647], [-5.558, 4.011, -13.642], [-6.001, 6.322, -13.618], [-7.7, -5.374, -13.626], [-3.455, 3.339, -13.62], [-8.47, -0.883, -13.623], [-3.106, 1.236, -13.635], [-4.279, -2.33, -13.602], [-2.269, 7.049, -13.594], [-7.674, 4.752, -13.576], [-1.444, 5.917, -12.041], [-7.969, -4.19, -11.959], [-4.28, 4.341, -11.95], [-2.196, 0.211, -11.927], [-5.42, -1.954, -11.925], [-7.022, 5.781, -11.897], [-4.169, 7.223, -11.448], [-9.944, 3.192, -11.408], [-8.01, 0.654, -11.364], [-4.954, 0.59, -11.3], [-2.114, 2.998, -11.258], [-6.653, 3.187, -11.245], [-6.179, -3.664, -11.022], [-4.163, 7.256, -8.977], [-6.247, -3.598, -8.945], [-10.396, 3.593, -8.95], [-4.216, 0.059, -8.897], [-8.338, 0.004, -8.906], [-2.089, 3.55, -8.836], [-6.3, 3.627, -8.769], [-2.106, -1.151, -8.069], [-2.082, 6.013, -8.066], [-6.254, 6.057, -8.042], [-8.294, -4.84, -8.033], [-6.258, -1.192, -8.029], [-4.216, 2.42, -7.989], [-8.367, 2.377, -7.98], [-8.341, -4.816, -5.5], [-2.085, 6.019, -5.5], [-6.256, -1.204, -5.5], [-8.341, 2.408, -5.5], [-2.085, -1.204, -5.5], [-4.17, 2.408, -5.5], [-6.256, 6.019, -5.5], [-6.256, -3.612, -4.666], [-8.341, 0.0, -4.666], [-4.17, 0.0, -4.666], [-6.256, 3.612, -4.666], [0.0, 0.0, -4.666], [-2.085, 3.612, -4.666], [-4.17, 7.223, -4.666], [-6.256, -3.612, -2.112], [-8.341, 0.0, -2.112], [-4.17, 0.0, -2.112], [-6.256, 3.612, -2.112], [0.0, 0.0, -2.112], [-2.085, 3.612, -2.112], [-4.17, 7.223, -2.112], [-8.341, -4.816, -1.277], [-2.085, 6.019, -1.277], [-6.256, -1.204, -1.277], [-8.341, 2.408, -1.277], [-2.085, -1.204, -1.277], [-4.17, 2.408, -1.277], [-6.256, 6.019, -1.277], [-8.341, -4.816, 1.277], [-2.085, 6.019, 1.277], [-6.256, -1.204, 1.277], [-8.341, 2.408, 1.277], [-2.085, -1.204, 1.277], [-4.17, 2.408, 1.277], [-6.256, 6.019, 1.277], [-6.256, -3.612, 2.112], [-8.341, 0.0, 2.112], [-4.17, 0.0, 2.112], [-6.256, 3.612, 2.112], [0.0, 0.0, 2.112], [-2.085, 3.612, 2.112], [-4.17, 7.223, 2.112], [-6.256, -3.612, 4.666], [-8.341, 0.0, 4.666], [-4.17, 0.0, 4.666], [-6.256, 3.612, 4.666], [0.0, 0.0, 4.666], [-2.085, 3.612, 4.666], [-4.17, 7.223, 4.666], [-8.341, -4.816, 5.5], [-2.085, 6.019, 5.5], [-6.256, -1.204, 5.5], [-8.341, 2.408, 5.5], [-2.085, -1.204, 5.5], [-4.17, 2.408, 5.5], [-6.256, 6.019, 5.5], [-4.161, 2.409, 8.022], [-2.147, -1.246, 8.046], [-6.266, 6.036, 8.059], [-8.324, -4.851, 8.076], [-6.324, -1.186, 8.097], [-8.31, 2.483, 8.089], [-2.055, 5.96, 8.087], [-6.257, -3.612, 8.859], [-4.216, 0.002, 8.796], [-8.389, 0.07, 8.876], [-6.194, 3.65, 8.874], [-2.131, 10.795, 8.826], [-4.167, 7.182, 8.809], [-2.064, 3.551, 8.904], [-8.155, -2.382, 11.282], [-5.55, 3.788, 11.401], [-0.725, -0.45, 11.33], [-4.291, 0.459, 11.354], [-8.861, 0.78, 11.411], [-2.252, 2.745, 11.401], [-3.766, 6.919, 11.34], [-4.87, -2.731, 11.403], [-6.416, -5.373, 11.379], [-2.292, 0.728, 11.979], [-2.495, 8.39, 12.101], [-4.181, 2.413, 12.163], [-6.724, -3.372, 12.342], [-4.786, 5.443, 12.468], [-7.603, -6.713, 12.423], [-8.523, -0.865, 12.59], [-1.039, 3.871, 12.561], [-5.277, 7.652, 12.527], [-7.308, 4.087, 12.524], [-4.662, -1.079, 12.596], [-7.04, 6.328, 12.673], [-8.36, 2.134, 12.841], [-5.639, 6.488, 14.329], [-3.155, 3.611, 14.358], [-2.322, -0.707, 14.375], [-7.339, -5.064, 14.372], [-6.537, 0.719, 14.38], [-6.088, -1.425, 14.44], [-0.638, 0.735, 14.408], [-7.759, -2.88, 14.44], [-2.754, 1.445, 14.417], [-6.907, 2.856, 14.437], [-1.463, 5.082, 14.444], [-1.862, 7.226, 14.417], [-8.936, 3.596, 14.353], [-2.238, 9.356, 14.409], [-3.93, 7.959, 14.395], [-5.213, 4.311, 14.462], [-3.973, -2.145, 14.45], [-4.809, 2.155, 14.494], [-5.7, -3.588, 14.501], [-3.554, 5.758, 14.452], [-4.439, -0.01, 14.515], [-1.066, 2.908, 14.535], [-7.304, 5.064, 14.526], [-8.141, -0.726, 14.65], [-8.544, 1.393, 14.715], [-5.662, -0.25, 16.3], [-7.309, -1.716, 16.31], [-5.227, -2.409, 16.259], [-0.646, 4.095, 16.303], [-6.917, -3.879, 16.274], [-6.898, 6.252, 16.272], [-2.329, 2.638, 16.253], [-0.234, 1.913, 16.272], [-8.58, 4.808, 16.256], [-6.481, 4.082, 16.286], [-3.98, 1.192, 16.277], [-1.896, 0.48, 16.268], [-1.9, 10.585, 16.256], [-8.152, 2.659, 16.316], [-6.075, 1.912, 16.275], [-3.555, -0.97, 16.271], [-3.564, 9.146, 16.238], [-1.497, 8.412, 16.32], [-7.726, 0.466, 16.361], [-5.22, 7.704, 16.268], [-3.158, 6.974, 16.247], [-1.077, 6.251, 16.318], [-4.823, 5.53, 16.272], [-2.741, 4.798, 16.253], [-4.401, 3.366, 16.278], [-6.48, 0.71, 18.089], [-8.158, -0.737, 18.108], [-6.066, -1.456, 18.089], [-1.487, 5.04, 18.083], [-7.74, -2.904, 18.077], [-5.654, -3.622, 18.072], [-3.152, 3.601, 18.059], [-1.067, 2.872, 18.079], [-7.322, -5.068, 18.06], [-7.324, 5.046, 18.077], [-4.815, 2.157, 18.083], [-2.733, 1.434, 18.073], [-0.651, 0.71, 18.072], [-8.993, 3.602, 18.064], [-6.901, 2.879, 18.083], [-4.396, -0.009, 18.086], [-2.315, -0.735, 18.06], [-2.322, 9.385, 18.076], [-8.575, 1.434, 18.11], [-3.983, -2.176, 18.069], [-3.982, 7.937, 18.062], [-1.904, 7.212, 18.081], [-5.652, 6.491, 18.047], [-3.568, 5.769, 18.073], [-5.234, 4.324, 18.073], [-5.652, -0.251, 19.888], [-7.32, -1.697, 19.873], [-5.237, -2.42, 19.86], [-0.651, 4.08, 19.86], [-6.906, -3.867, 19.849], [-6.905, 6.248, 19.844], [-2.321, 2.635, 19.861], [-0.236, 1.914, 19.852], [-8.573, 4.802, 19.852], [-6.486, 4.079, 19.869], [-3.985, 1.191, 19.871], [-1.901, 0.472, 19.854], [-1.901, 10.582, 19.869], [-8.156, 2.636, 19.87], [-6.071, 1.914, 19.871], [-3.567, -0.974, 19.865], [-3.569, 9.14, 19.855], [-1.483, 8.414, 19.872], [-7.738, 0.47, 19.884], [-5.239, 7.692, 19.843], [-3.153, 6.968, 19.862], [-1.066, 6.248, 19.875], [-4.821, 5.526, 19.854], [-2.737, 4.801, 19.855], [-4.402, 3.359, 19.86], [-6.485, 0.706, 21.674], [-8.156, -0.735, 21.663], [-6.07, -1.456, 21.671], [-1.483, 5.047, 21.636], [-7.737, -2.904, 21.631], [-5.655, -3.621, 21.628], [-3.156, 3.6, 21.645], [-1.065, 2.88, 21.64], [-7.318, -5.067, 21.624], [-7.327, 5.037, 21.633], [-4.825, 2.152, 21.632], [-2.738, 1.429, 21.66], [-0.647, 0.703, 21.644], [-8.989, 3.594, 21.644], [-6.908, 2.872, 21.66], [-4.404, -0.016, 21.673], [-2.323, -0.741, 21.644], [-2.317, 9.373, 21.65], [-8.572, 1.431, 21.682], [-3.988, -2.18, 21.639], [-3.98, 7.932, 21.62], [-1.902, 7.211, 21.648], [-5.654, 6.484, 21.624], [-3.572, 5.768, 21.655], [-5.24, 4.318, 21.656]]}, "structure_relaxed_in_r2scan": {"lattice_angstrom": [[-2.085, 10.835, 0.0], [-8.341, -7.223, 0.0], [-0.484, -5.552, 38.947]], "species": ["Be", "Be", "Be", "Be", "Be", "Be", "Be", "Be", "Be", "Be", "Be", "Be", "Be", "Be", "Be", "Be", "Be", "Be", "Be", "Be", "Be", "Be", "Be", "Be", "Be", "Be", "Be", "Be", "Be", "Be", "Be", "Be", "Be", "Be", "Be", "Be", "Be", "Be", "Be", "Be", "Be", "Be", "Be", "Be", "Be", "Be", "Be", "Be", "Be", "S", "S", "S", "S", "S", "S", "Cd", "Cd", "Cd", "Cd", "Cd", "Cd", "Be", "S", "S", "S", "S", "S", "S", "S", "Cd", "Cd", "Cd", "Cd", "Cd", "Cd", "Cd", "S", "S", "S", "S", "S", "S", "S", "Cd", "Cd", "Cd", "Cd", "Cd", "Cd", "Cd", "S", "S", "S", "S", "S", "S", "S", "Cd", "Cd", "Cd", "Cd", "Cd", "Cd", "Cd", "S", "S", "S", "S", "S", "S", "S", "Cd", "Cd", "Cd", "Cd", "Cd", "Cd", "Cd", "S", "S", "S", "S", "S", "S", "S", "Cd", "Cd", "Cd", "Cd", "Cd", "Cd", "Cd", "S", "S", "S", "S", "S", "S", "S", "Cd", "Cd", "Cd", "Cd", "Cd", "Cd", "Cd", "S", "S", "S", "S", "S", "S", "S", "S", "S", "Be", "Be", "Be", "Be", "Be", "Be", "Be", "Be", "Be", "Be", "Be", "Be", "Be", "Be", "Be", "Be", "Be", "Be", "Be", "Be", "Be", "Be", "Be", "Be", "Be", "Be", "Be", "Be", "Be", "Be", "Be", "Be", "Be", "Be", "Be", "Be", "Be", "Be", "Be", "Be", "Be", "Be", "Be", "Be", "Be", "Be", "Be", "Be", "Be", "Be", "Be", "Be", "Be", "Be", "Be", "Be", "Be", "Be", "Be", "Be", "Be", "Be", "Be", "Be", "Be", "Be", "Be", "Be", "Be", "Be", "Be", "Be", "Be", "Be", "Be", "Be", "Be", "Be", "Be", "Be", "Be", "Be", "Be", "Be", "Be", "Be", "Be", "Be", "Be", "Be", "Be", "Be", "Be", "Be", "Be", "Be", "Be", "Be", "Be", "Be", "Be", "Be", "Be", "Be", "Be", "Be", "Be", "Be", "Be", "Be", "Be", "Be", "Be", "Be", "Be", "Be", "Be", "Be", "Be", "Be", "Be", "Be", "Be", "Be", "Be", "Be", "Be", "Be", "Be", "Be", "Be", "Be", "Be", "Be", "Be", "Be", "Be", "Be"], "cartesian_positions_angstrom": [[-4.326, 0.964, -15.561], [-2.666, 2.393, -15.543], [-8.081, 0.251, -15.569], [-1.392, 6.022, -15.539], [-7.249, -4.1, -15.499], [-7.273, 6.023, -15.486], [-8.483, 2.429, -15.524], [-2.254, 0.253, -15.512], [-6.009, -0.48, -15.516], [-1.813, 8.173, -15.502], [-6.408, 1.689, -15.543], [-2.247, 10.345, -15.501], [-0.972, 3.859, -15.49], [-3.9, 8.906, -15.488], [-6.833, 3.878, -15.498], [-5.6, -2.663, -15.465], [-4.745, 3.128, -15.478], [-3.488, 6.72, -15.468], [-3.926, -1.203, -15.433], [-3.09, 4.558, -15.468], [-0.581, 1.697, -15.442], [-8.898, 4.624, -15.462], [-5.644, 7.455, -15.448], [-5.186, 5.29, -15.415], [-7.649, -1.945, -15.417], [-4.8, -0.174, -13.816], [-1.442, 2.688, -13.815], [-1.815, 4.832, -13.77], [-8.889, 1.253, -13.794], [-4.324, 7.736, -13.769], [-9.31, 3.341, -13.76], [-6.866, 0.531, -13.811], [-7.22, 2.629, -13.785], [-2.611, 9.115, -13.731], [-5.186, 1.865, -13.753], [-8.068, -3.115, -13.719], [-0.967, 0.445, -13.649], [-3.954, 5.528, -13.656], [-6.437, -1.581, -13.671], [-2.632, -0.978, -13.64], [-5.567, 4.002, -13.648], [-6.008, 6.299, -13.641], [-7.679, -5.39, -13.628], [-3.466, 3.346, -13.622], [-8.47, -0.883, -13.634], [-3.117, 1.237, -13.629], [-4.285, -2.344, -13.607], [-2.263, 7.033, -13.595], [-7.682, 4.708, -13.561], [-1.432, 5.888, -12.043], [-7.982, -4.19, -11.97], [-4.296, 4.354, -11.941], [-2.225, 0.213, -11.94], [-5.404, -1.9, -11.914], [-7.031, 5.808, -11.902], [-4.18, 7.269, -11.487], [-9.876, 3.19, -11.454], [-7.987, 0.727, -11.401], [-5.03, 0.693, -11.315], [-2.122, 3.03, -11.264], [-6.685, 3.196, -11.19], [-6.177, -3.633, -11.05], [-4.163, 7.282, -9.0], [-6.26, -3.58, -8.967], [-10.369, 3.587, -8.974], [-4.211, 0.048, -8.887], [-8.371, -0.021, -8.866], [-2.089, 3.538, -8.804], [-6.279, 3.681, -8.669], [-2.091, -1.129, -8.092], [-2.097, 6.005, -8.082], [-6.251, 6.105, -8.06], [-8.286, -4.852, -8.057], [-6.274, -1.17, -8.052], [-4.222, 2.407, -8.005], [-8.337, 2.356, -8.009], [-8.341, -4.816, -5.5], [-2.085, 6.019, -5.5], [-6.256, -1.204, -5.5], [-8.341, 2.408, -5.5], [-2.085, -1.204, -5.5], [-4.17, 2.408, -5.5], [-6.256, 6.019, -5.5], [-6.256, -3.612, -4.666], [-8.341, 0.0, -4.666], [-4.17, 0.0, -4.666], [-6.256, 3.612, -4.666], [0.0, 0.0, -4.666], [-2.085, 3.612, -4.666], [-4.17, 7.223, -4.666], [-6.256, -3.612, -2.112], [-8.341, 0.0, -2.112], [-4.17, 0.0, -2.112], [-6.256, 3.612, -2.112], [0.0, 0.0, -2.112], [-2.085, 3.612, -2.112], [-4.17, 7.223, -2.112], [-8.341, -4.816, -1.277], [-2.085, 6.019, -1.277], [-6.256, -1.204, -1.277], [-8.341, 2.408, -1.277], [-2.085, -1.204, -1.277], [-4.17, 2.408, -1.277], [-6.256, 6.019, -1.277], [-8.341, -4.816, 1.277], [-2.085, 6.019, 1.277], [-6.256, -1.204, 1.277], [-8.341, 2.408, 1.277], [-2.085, -1.204, 1.277], [-4.17, 2.408, 1.277], [-6.256, 6.019, 1.277], [-6.256, -3.612, 2.112], [-8.341, 0.0, 2.112], [-4.17, 0.0, 2.112], [-6.256, 3.612, 2.112], [0.0, 0.0, 2.112], [-2.085, 3.612, 2.112], [-4.17, 7.223, 2.112], [-6.256, -3.612, 4.666], [-8.341, 0.0, 4.666], [-4.17, 0.0, 4.666], [-6.256, 3.612, 4.666], [0.0, 0.0, 4.666], [-2.085, 3.612, 4.666], [-4.17, 7.223, 4.666], [-8.341, -4.816, 5.5], [-2.085, 6.019, 5.5], [-6.256, -1.204, 5.5], [-8.341, 2.408, 5.5], [-2.085, -1.204, 5.5], [-4.17, 2.408, 5.5], [-6.256, 6.019, 5.5], [-4.183, 2.414, 8.005], [-2.15, -1.233, 8.021], [-6.284, 6.049, 8.041], [-8.328, -4.845, 8.057], [-6.332, -1.178, 8.085], [-8.319, 2.487, 8.073], [-2.067, 5.958, 8.068], [-6.275, -3.599, 8.904], [-4.212, 0.007, 8.845], [-8.404, 0.073, 8.905], [-6.206, 3.667, 8.909], [-2.132, 10.808, 8.879], [-4.177, 7.199, 8.82], [-2.079, 3.542, 8.922], [-8.149, -2.402, 11.282], [-5.563, 3.797, 11.416], [-0.736, -0.452, 11.329], [-4.296, 0.456, 11.367], [-8.881, 0.754, 11.414], [-2.271, 2.761, 11.385], [-3.779, 6.932, 11.331], [-4.871, -2.708, 11.395], [-6.441, -5.368, 11.373], [-2.295, 0.735, 12.057], [-2.503, 8.387, 12.134], [-4.186, 2.415, 12.2], [-6.716, -3.347, 12.357], [-4.762, 5.441, 12.482], [-7.581, -6.749, 12.405], [-8.516, -0.883, 12.587], [-1.058, 3.857, 12.556], [-5.282, 7.664, 12.517], [-7.348, 4.068, 12.526], [-4.714, -1.07, 12.606], [-7.062, 6.328, 12.67], [-8.38, 2.136, 12.816], [-5.637, 6.497, 14.323], [-3.152, 3.608, 14.34], [-2.317, -0.708, 14.354], [-7.326, -5.07, 14.37], [-6.519, 0.722, 14.386], [-6.083, -1.422, 14.444], [-0.63, 0.735, 14.376], [-7.748, -2.882, 14.449], [-2.753, 1.449, 14.394], [-6.903, 2.852, 14.452], [-1.456, 5.075, 14.428], [-1.865, 7.216, 14.412], [-8.928, 3.584, 14.342], [-2.24, 9.356, 14.391], [-3.92, 7.957, 14.393], [-5.212, 4.311, 14.475], [-3.967, -2.151, 14.453], [-4.813, 2.155, 14.468], [-5.692, -3.597, 14.489], [-3.556, 5.758, 14.451], [-4.438, 0.001, 14.506], [-1.061, 2.91, 14.514], [-7.296, 5.058, 14.528], [-8.141, -0.727, 14.635], [-8.54, 1.394, 14.693], [-5.658, -0.257, 16.297], [-7.302, -1.713, 16.304], [-5.226, -2.412, 16.26], [-0.639, 4.087, 16.288], [-6.908, -3.882, 16.265], [-6.901, 6.249, 16.275], [-2.321, 2.638, 16.243], [-0.231, 1.911, 16.25], [-8.575, 4.806, 16.256], [-6.478, 4.082, 16.302], [-3.977, 1.191, 16.265], [-1.892, 0.475, 16.248], [-1.894, 10.582, 16.251], [-8.145, 2.649, 16.307], [-6.072, 1.908, 16.271], [-3.554, -0.973, 16.263], [-3.559, 9.144, 16.227], [-1.494, 8.406, 16.303], [-7.723, 0.468, 16.345], [-5.218, 7.705, 16.258], [-3.153, 6.973, 16.254], [-1.069, 6.246, 16.317], [-4.808, 5.522, 16.271], [-2.74, 4.795, 16.235], [-4.39, 3.362, 16.266], [-6.478, 0.717, 18.082], [-8.155, -0.736, 18.1], [-6.061, -1.451, 18.088], [-1.477, 5.036, 18.068], [-7.738, -2.903, 18.058], [-5.652, -3.621, 18.065], [-3.151, 3.604, 18.05], [-1.061, 2.876, 18.07], [-7.318, -5.067, 18.045], [-7.319, 5.045, 18.086], [-4.812, 2.157, 18.066], [-2.731, 1.437, 18.068], [-0.647, 0.717, 18.06], [-8.986, 3.602, 18.053], [-6.897, 2.876, 18.088], [-4.391, -0.012, 18.078], [-2.314, -0.735, 18.05], [-2.317, 9.38, 18.067], [-8.573, 1.432, 18.117], [-3.978, -2.178, 18.068], [-3.976, 7.938, 18.058], [-1.899, 7.214, 18.07], [-5.648, 6.493, 18.044], [-3.56, 5.773, 18.072], [-5.227, 4.325, 18.077], [-5.652, -0.253, 19.895], [-7.315, -1.692, 19.868], [-5.233, -2.418, 19.859], [-0.646, 4.08, 19.86], [-6.901, -3.867, 19.844], [-6.903, 6.244, 19.844], [-2.312, 2.633, 19.855], [-0.234, 1.916, 19.836], [-8.568, 4.803, 19.856], [-6.485, 4.078, 19.893], [-3.982, 1.191, 19.874], [-1.897, 0.47, 19.845], [-1.896, 10.58, 19.878], [-8.149, 2.63, 19.871], [-6.069, 1.912, 19.88], [-3.566, -0.979, 19.871], [-3.56, 9.137, 19.858], [-1.481, 8.412, 19.865], [-7.737, 0.468, 19.875], [-5.232, 7.695, 19.85], [-3.148, 6.975, 19.875], [-1.057, 6.25, 19.877], [-4.812, 5.524, 19.855], [-2.734, 4.8, 19.854], [-4.396, 3.352, 19.867], [-6.486, 0.708, 21.674], [-8.156, -0.735, 21.67], [-6.067, -1.451, 21.68], [-1.475, 5.052, 21.65], [-7.732, -2.898, 21.617], [-5.653, -3.62, 21.628], [-3.148, 3.603, 21.648], [-1.059, 2.889, 21.64], [-7.313, -5.056, 21.612], [-7.322, 5.038, 21.66], [-4.822, 2.15, 21.649], [-2.737, 1.438, 21.672], [-0.64, 0.716, 21.657], [-8.978, 3.598, 21.656], [-6.907, 2.874, 21.682], [-4.399, -0.017, 21.684], [-2.321, -0.737, 21.651], [-2.314, 9.378, 21.661], [-8.567, 1.433, 21.707], [-3.986, -2.179, 21.66], [-3.974, 7.937, 21.638], [-1.897, 7.217, 21.656], [-5.648, 6.489, 21.638], [-3.563, 5.775, 21.677], [-5.233, 4.317, 21.681]]}}, {"contact_face": "(10-10)", "contact_strains_percent": [-2.0, -4.8], "area_angstrom2": 75.3, "formula": "Be113Cd34S42", "electron_barrier_eV": -0.44, "hole_barrier_eV": 2.61, "interface_energy_J_per_m2": 0.78, "rough_electron_barrier_at_the_opposite_face_eV": 0.16, "k_mesh": [4, 4, 1], "largest_force_eV_per_angstrom": 0.108, "relaxation_settled": true, "thickest_mixed_layer_angstrom": 2.5, "contact_atoms": 113, "contact_atoms_over_3.6_angstrom_from_the_semiconductors": 69, "structure_from_the_learned_potential": {"lattice_angstrom": [[0.0, 7.223, 0.0], [-10.426, -3.612, 0.0], [-4.801, 1.086, 37.292]], "species": ["Be", "Be", "Be", "Be", "Be", "Be", "Be", "Be", "Be", "Be", "Be", "Be", "Be", "Be", "Be", "Be", "Be", "Be", "Be", "Be", "Be", "Be", "Be", "Be", "Be", "Be", "Be", "Be", "Be", "Be", "Be", "Be", "Be", "Be", "Be", "Cd", "S", "S", "S", "Cd", "S", "S", "S", "Cd", "Cd", "Be", "Be", "S", "S", "S", "S", "S", "Cd", "Cd", "Cd", "Cd", "Cd", "S", "S", "S", "S", "S", "Cd", "Cd", "Cd", "Cd", "Cd", "S", "S", "S", "S", "S", "Cd", "Cd", "Cd", "Cd", "Cd", "S", "S", "S", "S", "S", "Cd", "Cd", "Cd", "Cd", "Cd", "S", "S", "S", "S", "S", "Cd", "Cd", "Cd", "Cd", "Cd", "S", "S", "S", "S", "S", "Cd", "Cd", "Cd", "Cd", "Cd", "S", "S", "S", "S", "S", "S", "Be", "Be", "Be", "Be", "Be", "Be", "Be", "Be", "Be", "Be", "Be", "Be", "Be", "Be", "Be", "Be", "Be", "Be", "Be", "Be", "Be", "Be", "Be", "Be", "Be", "Be", "Be", "Be", "Be", "Be", "Be", "Be", "Be", "Be", "Be", "Be", "Be", "Be", "Be", "Be", "Be", "Be", "Be", "Be", "Be", "Be", "Be", "Be", "Be", "Be", "Be", "Be", "Be", "Be", "Be", "Be", "Be", "Be", "Be", "Be", "Be", "Be", "Be", "Be", "Be", "Be", "Be", "Be", "Be", "Be", "Be", "Be", "Be", "Be", "Be", "Be"], "cartesian_positions_angstrom": [[-6.138, -1.326, -17.035], [-7.187, 1.961, -17.031], [-5.115, 2.653, -17.017], [-10.29, -2.769, -17.011], [-0.903, 4.109, -17.014], [-2.956, 3.406, -16.98], [-8.22, -2.049, -16.994], [-4.021, -0.563, -16.938], [-1.944, 0.154, -16.926], [-9.249, 1.204, -16.918], [-6.664, 0.323, -15.798], [-0.4, 2.453, -15.775], [-5.653, 4.285, -15.762], [-8.718, -0.458, -15.737], [-3.508, 5.035, -15.692], [-9.775, 2.858, -15.708], [-1.435, 5.728, -15.671], [-7.731, 3.569, -15.632], [-2.471, 1.757, -15.574], [-4.555, 1.063, -15.562], [-4.062, 3.058, -15.2], [-5.125, -0.936, -15.154], [-6.126, 2.334, -15.041], [-9.318, -2.353, -15.031], [-7.13, -1.627, -15.014], [-1.965, 3.758, -14.976], [-0.876, 0.448, -14.956], [-10.315, 0.73, -14.951], [-8.166, 1.516, -14.915], [-2.999, -0.228, -14.736], [-6.233, 0.402, -13.84], [-0.744, 2.291, -13.771], [-3.457, 1.728, -13.638], [-8.849, 3.275, -13.613], [-0.955, 5.636, -13.587], [-4.858, 4.812, -13.367], [-9.356, 1.307, -13.203], [-3.853, 2.983, -11.939], [-6.324, 0.32, -11.844], [-3.668, 0.014, -11.686], [-8.508, 3.996, -11.737], [-0.704, 2.192, -11.724], [-1.502, 5.78, -11.615], [-8.638, -0.631, -11.325], [-6.398, 2.684, -11.015], [-2.02, 3.689, -10.974], [-0.086, 0.163, -10.943], [-4.128, 0.03, -9.05], [-2.106, 3.67, -8.908], [-0.039, 0.078, -8.883], [-8.379, 0.026, -8.863], [-6.24, 3.611, -8.711], [-6.212, -1.109, -8.07], [-2.137, 6.081, -8.03], [-4.124, 2.361, -8.026], [-8.404, 2.452, -8.016], [-0.033, 2.482, -8.004], [-10.426, -1.204, -5.5], [-6.256, -1.204, -5.5], [-8.341, 2.408, -5.5], [-2.085, 6.019, -5.5], [-4.17, 2.408, -5.5], [-8.341, 0.0, -4.666], [-4.17, 0.0, -4.666], [-6.256, 3.612, -4.666], [0.0, 0.0, -4.666], [-2.085, 3.612, -4.666], [-8.341, 0.0, -2.112], [-4.17, 0.0, -2.112], [-6.256, 3.612, -2.112], [0.0, 0.0, -2.112], [-2.085, 3.612, -2.112], [-10.426, -1.204, -1.277], [-6.256, -1.204, -1.277], [-8.341, 2.408, -1.277], [-2.085, 6.019, -1.277], [-4.17, 2.408, -1.277], [-10.426, -1.204, 1.277], [-6.256, -1.204, 1.277], [-8.341, 2.408, 1.277], [-2.085, 6.019, 1.277], [-4.17, 2.408, 1.277], [-8.341, 0.0, 2.112], [-4.17, 0.0, 2.112], [-6.256, 3.612, 2.112], [0.0, 0.0, 2.112], [-2.085, 3.612, 2.112], [-8.341, 0.0, 4.666], [-4.17, 0.0, 4.666], [-6.256, 3.612, 4.666], [0.0, 0.0, 4.666], [-2.085, 3.612, 4.666], [-10.426, -1.204, 5.5], [-6.256, -1.204, 5.5], [-8.341, 2.408, 5.5], [-2.085, 6.019, 5.5], [-4.17, 2.408, 5.5], [-4.204, 2.365, 8.039], [-6.214, -1.266, 8.059], [-2.132, 6.055, 8.086], [-0.032, 2.469, 8.11], [-8.419, 2.377, 8.109], [-0.064, 0.048, 8.754], [-6.289, 3.552, 8.783], [-8.297, -0.054, 8.828], [-2.165, 3.637, 8.84], [-4.2, -0.015, 8.949], [-3.139, 4.13, 11.233], [-7.564, -0.487, 11.329], [-4.356, 0.698, 11.422], [-0.041, 5.063, 11.49], [-6.474, 3.198, 11.433], [-0.891, 1.402, 11.602], [-4.406, 2.696, 11.854], [-1.398, 3.434, 12.116], [-6.295, 1.028, 12.147], [-6.916, -2.246, 12.463], [-8.976, 0.433, 12.506], [-0.413, 6.874, 12.523], [-3.128, 4.27, 13.434], [-4.183, 0.28, 13.5], [-2.002, 1.058, 13.557], [0.042, 1.802, 13.568], [-7.288, 2.845, 13.662], [-0.946, 5.016, 13.697], [-5.233, 3.59, 13.828], [-9.351, 2.148, 13.871], [-8.312, -1.15, 13.892], [-6.254, -0.461, 13.918], [-2.565, 6.266, 14.297], [-3.649, 2.324, 14.319], [-8.859, 4.104, 14.375], [-4.627, 5.553, 14.38], [-7.801, 0.874, 14.408], [-5.718, 1.562, 14.403], [-1.569, 3.063, 14.39], [-9.862, 0.108, 14.472], [-6.779, 4.829, 14.514], [-0.504, 6.977, 14.523], [-3.1, 0.679, 15.576], [-1.009, 1.427, 15.615], [-6.238, 3.192, 15.696], [-4.12, 3.946, 15.693], [0.017, 5.348, 15.732], [-2.07, 4.674, 15.697], [-5.166, -0.047, 15.706], [-8.311, 2.493, 15.76], [-9.364, -1.513, 15.776], [-7.293, -0.752, 15.771], [-7.792, 4.473, 16.403], [-6.728, 1.22, 16.374], [-9.902, 3.73, 16.392], [-8.849, 0.499, 16.404], [-1.554, 6.644, 16.354], [-0.524, 3.382, 16.364], [-3.61, 5.928, 16.357], [-2.585, 2.666, 16.328], [-5.686, 5.203, 16.348], [-4.646, 1.959, 16.319], [-7.274, 2.842, 17.681], [-6.235, -0.405, 17.696], [-9.357, 2.125, 17.719], [-8.311, -1.121, 17.708], [-1.018, 5.013, 17.67], [0.017, 1.765, 17.661], [-3.111, 4.288, 17.632], [-2.065, 1.042, 17.641], [-5.193, 3.569, 17.665], [-4.149, 0.322, 17.627], [-8.839, 4.109, 18.323], [-7.79, 0.874, 18.365], [-0.503, 7.001, 18.333], [-9.885, 0.134, 18.335], [-2.59, 6.279, 18.316], [-1.554, 3.022, 18.312], [-4.655, 5.562, 18.332], [-3.622, 2.304, 18.304], [-6.756, 4.833, 18.351], [-5.701, 1.584, 18.34], [-8.311, 2.506, 19.687], [-7.267, -0.748, 19.646], [0.016, 5.372, 19.643], [-9.352, -1.484, 19.656], [-2.082, 4.641, 19.605], [-1.039, 1.398, 19.604], [-4.148, 3.918, 19.604], [-3.126, 0.674, 19.608], [-6.231, 3.205, 19.63], [-5.189, -0.041, 19.634]]}, "structure_relaxed_in_r2scan": {"lattice_angstrom": [[0.0, 7.223, 0.0], [-10.426, -3.612, 0.0], [-4.8, 1.057, 37.303]], "species": ["Be", "Be", "Be", "Be", "Be", "Be", "Be", "Be", "Be", "Be", "Be", "Be", "Be", "Be", "Be", "Be", "Be", "Be", "Be", "Be", "Be", "Be", "Be", "Be", "Be", "Be", "Be", "Be", "Be", "Be", "Be", "Be", "Be", "Be", "Be", "Cd", "S", "S", "S", "Cd", "S", "S", "S", "Cd", "Cd", "Be", "Be", "S", "S", "S", "S", "S", "Cd", "Cd", "Cd", "Cd", "Cd", "S", "S", "S", "S", "S", "Cd", "Cd", "Cd", "Cd", "Cd", "S", "S", "S", "S", "S", "Cd", "Cd", "Cd", "Cd", "Cd", "S", "S", "S", "S", "S", "Cd", "Cd", "Cd", "Cd", "Cd", "S", "S", "S", "S", "S", "Cd", "Cd", "Cd", "Cd", "Cd", "S", "S", "S", "S", "S", "Cd", "Cd", "Cd", "Cd", "Cd", "S", "S", "S", "S", "S", "S", "Be", "Be", "Be", "Be", "Be", "Be", "Be", "Be", "Be", "Be", "Be", "Be", "Be", "Be", "Be", "Be", "Be", "Be", "Be", "Be", "Be", "Be", "Be", "Be", "Be", "Be", "Be", "Be", "Be", "Be", "Be", "Be", "Be", "Be", "Be", "Be", "Be", "Be", "Be", "Be", "Be", "Be", "Be", "Be", "Be", "Be", "Be", "Be", "Be", "Be", "Be", "Be", "Be", "Be", "Be", "Be", "Be", "Be", "Be", "Be", "Be", "Be", "Be", "Be", "Be", "Be", "Be", "Be", "Be", "Be", "Be", "Be", "Be", "Be", "Be", "Be"], "cartesian_positions_angstrom": [[-6.128, -1.336, -17.06], [-7.17, 1.96, -17.058], [-5.106, 2.638, -17.041], [-10.272, -2.783, -17.028], [-0.887, 4.11, -17.029], [-2.927, 3.402, -17.004], [-8.195, -2.062, -17.022], [-4.0, -0.566, -16.961], [-1.918, 0.136, -16.938], [-9.228, 1.189, -16.994], [-6.656, 0.325, -15.822], [-0.385, 2.452, -15.78], [-5.647, 4.275, -15.816], [-8.711, -0.447, -15.768], [-3.497, 5.029, -15.706], [-9.747, 2.82, -15.776], [-1.429, 5.712, -15.655], [-7.71, 3.565, -15.611], [-2.43, 1.737, -15.527], [-4.531, 1.045, -15.551], [-4.046, 3.051, -15.252], [-5.123, -0.942, -15.182], [-6.086, 2.333, -15.04], [-9.302, -2.358, -15.058], [-7.116, -1.627, -15.025], [-1.974, 3.741, -14.964], [-0.805, 0.409, -14.973], [-10.304, 0.721, -14.97], [-8.145, 1.521, -14.935], [-2.995, -0.229, -14.712], [-6.196, 0.361, -13.86], [-0.783, 2.17, -13.774], [-3.483, 1.867, -13.612], [-8.98, 3.308, -13.618], [-0.824, 5.75, -13.59], [-5.029, 4.725, -13.424], [-9.33, 1.299, -13.23], [-3.884, 3.105, -11.889], [-6.334, 0.297, -11.866], [-3.611, -0.051, -11.926], [-8.507, 3.968, -11.73], [-0.739, 2.194, -11.726], [-1.424, 5.772, -11.615], [-8.644, -0.673, -11.336], [-6.391, 2.653, -11.017], [-2.002, 3.723, -10.967], [-0.088, 0.152, -10.922], [-4.126, 0.025, -9.098], [-2.103, 3.678, -8.883], [-0.041, 0.087, -8.849], [-8.369, 0.025, -8.862], [-6.235, 3.606, -8.696], [-6.186, -1.106, -8.109], [-2.158, 6.096, -8.054], [-4.12, 2.332, -8.059], [-8.399, 2.449, -8.041], [-0.027, 2.495, -8.021], [-10.426, -1.204, -5.5], [-6.256, -1.204, -5.5], [-8.341, 2.408, -5.5], [-2.085, 6.019, -5.5], [-4.17, 2.408, -5.5], [-8.341, 0.0, -4.666], [-4.17, 0.0, -4.666], [-6.256, 3.612, -4.666], [0.0, 0.0, -4.666], [-2.085, 3.612, -4.666], [-8.341, 0.0, -2.112], [-4.17, 0.0, -2.112], [-6.256, 3.612, -2.112], [0.0, 0.0, -2.112], [-2.085, 3.612, -2.112], [-10.426, -1.204, -1.277], [-6.256, -1.204, -1.277], [-8.341, 2.408, -1.277], [-2.085, 6.019, -1.277], [-4.17, 2.408, -1.277], [-10.426, -1.204, 1.277], [-6.256, -1.204, 1.277], [-8.341, 2.408, 1.277], [-2.085, 6.019, 1.277], [-4.17, 2.408, 1.277], [-8.341, 0.0, 2.112], [-4.17, 0.0, 2.112], [-6.256, 3.612, 2.112], [0.0, 0.0, 2.112], [-2.085, 3.612, 2.112], [-8.341, 0.0, 4.666], [-4.17, 0.0, 4.666], [-6.256, 3.612, 4.666], [0.0, 0.0, 4.666], [-2.085, 3.612, 4.666], [-10.426, -1.204, 5.5], [-6.256, -1.204, 5.5], [-8.341, 2.408, 5.5], [-2.085, 6.019, 5.5], [-4.17, 2.408, 5.5], [-4.235, 2.507, 8.035], [-6.224, -1.156, 8.016], [-2.107, 6.159, 8.096], [-0.068, 2.557, 8.058], [-8.449, 2.557, 8.082], [-0.08, 0.176, 8.982], [-6.322, 3.687, 8.9], [-8.335, 0.119, 8.718], [-2.164, 3.741, 8.882], [-4.203, 0.106, 8.901], [-3.077, 3.966, 11.325], [-7.823, -0.549, 11.132], [-4.5, 0.666, 11.401], [0.076, 5.28, 11.614], [-6.423, 3.49, 11.508], [-0.701, 1.371, 11.48], [-4.533, 2.647, 11.91], [-1.786, 2.834, 12.369], [-6.364, 0.41, 12.249], [-6.79, -1.952, 12.446], [-8.932, 0.453, 12.466], [-0.4, 6.968, 12.585], [-3.121, 4.312, 13.507], [-4.166, 0.172, 13.482], [-1.991, 0.991, 13.77], [0.05, 1.758, 13.621], [-7.242, 2.838, 13.517], [-0.936, 4.959, 13.61], [-5.207, 3.56, 13.871], [-9.345, 2.135, 13.756], [-8.263, -1.163, 13.925], [-6.229, -0.558, 14.012], [-2.546, 6.239, 14.328], [-3.618, 2.28, 14.29], [-8.833, 4.072, 14.38], [-4.601, 5.497, 14.45], [-7.764, 0.858, 14.335], [-5.691, 1.52, 14.358], [-1.516, 3.003, 14.416], [-9.838, 0.079, 14.441], [-6.781, 4.763, 14.553], [-0.458, 6.978, 14.558], [-3.115, 0.626, 15.622], [-0.978, 1.386, 15.712], [-6.238, 3.145, 15.71], [-4.115, 3.894, 15.724], [0.044, 5.316, 15.691], [-2.058, 4.627, 15.658], [-5.162, -0.093, 15.733], [-8.292, 2.462, 15.725], [-9.336, -1.541, 15.764], [-7.259, -0.802, 15.81], [-7.77, 4.425, 16.409], [-6.728, 1.188, 16.353], [-9.868, 3.694, 16.39], [-8.823, 0.468, 16.352], [-1.536, 6.607, 16.337], [-0.485, 3.356, 16.352], [-3.596, 5.873, 16.341], [-2.568, 2.618, 16.309], [-5.684, 5.139, 16.371], [-4.651, 1.918, 16.299], [-7.253, 2.805, 17.698], [-6.218, -0.442, 17.697], [-9.334, 2.082, 17.696], [-8.297, -1.151, 17.698], [-1.005, 4.976, 17.647], [0.047, 1.733, 17.656], [-3.09, 4.243, 17.631], [-2.043, 1.008, 17.655], [-5.178, 3.524, 17.678], [-4.135, 0.284, 17.613], [-8.823, 4.07, 18.32], [-7.774, 0.842, 18.37], [-0.473, 6.968, 18.319], [-9.868, 0.098, 18.327], [-2.576, 6.238, 18.291], [-1.532, 2.984, 18.298], [-4.644, 5.511, 18.313], [-3.608, 2.264, 18.296], [-6.737, 4.794, 18.366], [-5.686, 1.545, 18.344], [-8.292, 2.471, 19.703], [-7.259, -0.783, 19.65], [0.042, 5.334, 19.637], [-9.33, -1.52, 19.644], [-2.062, 4.61, 19.592], [-1.011, 1.366, 19.593], [-4.131, 3.876, 19.611], [-3.115, 0.633, 19.591], [-6.204, 3.168, 19.658], [-5.165, -0.085, 19.619]]}}], "notes_on_the_results": {"notes": ["in cells 1, 2 and 3 the two interfaces together are rich in the semiconductor's anions, as the search could choose among a face's endings and add atoms; a real contact with fewer to draw on could have another barrier", "at electron barriers under 0.18 eV the Fermi level is inside r²SCAN's own conduction band, whose electrons may hold the barrier up", "in 1 of its 3 cells the two crystals have mixed, so the interface isn't abrupt: the barrier there is that of the mixed layer found, and not of the contact's own crystal and face, and the interface energy includes the heat of that reaction, as far as this thin cell and short search let it go", "the search could add or remove atoms at the chemical potentials given, as if from a reservoir, and the interface energy includes what that gained; had the two crystals been their only source, with pure elements left over, the same cells would give 1.54 J/m², or less if those elements reacted in turn", "the calculated gap is 0.2 to 0.4 eV narrower than the measured one"]}, "run_times": ["structure search with the learned potential PET-MAD, 4 runs (115 to 293 atoms): 665 to 2,319 s each on 16 vCPUs (AMD EPYC).", "r²SCAN relaxation in our DFT code, 3 runs (164 to 293 atoms): 202 to 413 s each on 16 vCPUs (AMD EPYC).", "r²SCAN single point in our DFT code (164 atoms): 979 s on 16 vCPUs (AMD EPYC).", "r²SCAN single point in our DFT code (293 atoms): 600 s on 60 vCPUs (Intel Xeon).", "r²SCAN single point in our DFT code (189 atoms): 268 s on 16 vCPUs (AMD EPYC)."]}